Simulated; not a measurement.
{"formula": "La3BiO7", "space_group": "Cmcm", "property": "infrared spectrum", "method": {"name": "r²SCAN, from the harmonic vibrations at Γ and the Born charges", "program": "dft", "known_error": "In our tests of r²SCAN on 200 measured infrared and Raman lines of 41 crystals, half of the frequencies were within 1.6% and nine in ten within 7%, soft ones worst, but no intensity was compared with a measurement."}, "notes": ["By symmetry, the optical modes are 8Ag + 8B1g + 4B2g + 7B3g, seen in Raman spectra alone; 10B1u + 11B2u + 9B3u, seen in infrared spectra alone; and 6Au, seen in neither.", "The lines are at their harmonic, transverse frequencies. Stability away from Γ wasn't calculated. Only some are described one by one, mostly the strongest. Intensities are areas, averaged over directions and for a mole of the formula as it's written. A relative one has the largest as 100, and is null where symmetry forbids the line. Brackets give the direction of the field that is absorbed. Only the main shares of the kinetic energy are given. A line with no motion named may still stretch bonds.", "The values leave out spin–orbit coupling.", "The remaining notes are on the crystal's structure and ground state.", "The gap in r²SCAN is typically 20 to 30% too narrow, by our tests."], "values": {"infrared_active_lines": 30, "strongest_line_cm-1": 217, "its_intensity_km_per_mol": 1510, "total_intensity_km_per_mol": 9638, "highest_polar_longitudinal_frequency_cm-1": 614, "lines": [{"frequency_cm-1": 64, "symmetry": "B3u (∥ a)", "relative_intensity": 7, "raman_active": false, "kinetic_energy": "La 85%"}, {"frequency_cm-1": 136, "symmetry": "B3u (∥ a)", "relative_intensity": 25, "raman_active": false, "kinetic_energy": "La 54%, Bi 23%, O 23%"}, {"frequency_cm-1": 217, "symmetry": "B1u (∥ c)", "relative_intensity": 100, "raman_active": false, "kinetic_energy": "O 91%"}, {"frequency_cm-1": 245, "symmetry": "B2u (∥ b)", "relative_intensity": 71, "raman_active": false, "kinetic_energy": "O 82%, La 16%"}, {"frequency_cm-1": 279, "symmetry": "B3u (∥ a)", "relative_intensity": 66, "raman_active": false, "kinetic_energy": "O 77%"}, {"frequency_cm-1": 293, "symmetry": "B1u (∥ c)", "relative_intensity": 62, "raman_active": false, "kinetic_energy": "O 94%"}, {"frequency_cm-1": 308, "symmetry": "B3u (∥ a)", "relative_intensity": 46, "raman_active": false, "kinetic_energy": "O 92%"}, {"frequency_cm-1": 340, "symmetry": "B2u (∥ b)", "relative_intensity": 37, "raman_active": false, "kinetic_energy": "O 83%, Bi 16%"}, {"frequency_cm-1": 535, "symmetry": "B2u (∥ b)", "relative_intensity": 34, "raman_active": false, "kinetic_energy": "O 96%", "motion": "stretches Bi–O"}, {"frequency_cm-1": 649, "symmetry": "B3g", "relative_intensity": null, "raman_active": true, "kinetic_energy": "O 99%", "motion": "stretches Bi–O"}], "all_absorbing_lines_cm-1": [64, 85, 85, 111, 123, 124, 127, 136, 163, 166, 186, 186, 197, 217, 237, 245, 250, 274, 279, 293, 308, 340, 375, 379, 427, 449, 480, 535, 555, 582], "their_relative_intensities": [7, 3, 1, 0, 0, 4, 0, 25, 16, 5, 4, 13, 8, 100, 1, 71, 20, 6, 66, 62, 46, 37, 5, 16, 14, 18, 23, 34, 21, 12]}, "structure": {"cell": {"a": 7.856, "b": 11.202, "c": 7.997}, "sites": [["La", "4a", 0, 0, 0], ["La", "8g", 0.2358, 0.2641, 0.25], ["Bi", "4b", 0, 0.5, 0], ["O", "4c", 0, 0.1348, 0.25], ["O", "4c", 0, 0.4314, 0.25], ["O", "4c", 0, 0.8719, 0.25], ["O", "16h", 0.198, 0.3763, 0.5275]], "relaxed_in": "r²SCAN", "starting_structure": "a calculated one from the Alexandria database"}, "ground_state": {"method": "r²SCAN", "program": "dft", "energy_above_hull_meV_per_atom": 0, "magnetic_order": "none"}, "notes_on_the_results": {"notes": ["The Born charges, as means over directions and each element's atoms, are 4.15 for La, 4.90 for Bi and −2.48 for O."]}, "run_times": {"this_property": ["r²SCAN DFPT Γ-point phonons, permittivity and Born charges with their ground state (22 atoms, 48 k-points, 4×4×4 k-mesh for the field's response in a reduced basis): 19 min on 16 vCPUs (AMD EPYC)."]}}